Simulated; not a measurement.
{"defect": "a vacancy of Ga", "passivant": "H", "place": "0.8 Å into the GaN from interface 1, the Ga face, (0001), of GaN under Al₂O₃", "stack": "Al₂O₃ on GaN(0001)", "series": ["H at one Ga vacancy (at Ga139, a vacancy of Ga) in a stack of Al₂O₃ on GaN(0001), by the number of passivating atoms"], "model": "The clean cell has 285 atoms and is 11.5 × 11.5 Å in the plane. It repeats 13 Å of GaN and 11 Å of amorphous Al₂O₃, with no vacuum. The cell is a periodic stack of 13 Å of GaN(0001), at its own r²SCAN lattice in the plane, and 11 Å of amorphous Al₂O₃, of about 3.2 g/cm³. The channel's two faces have 14 Ga–O, 12 N–Al, 3 N–H and 1 Ga–H bonds. The film has just enough oxygen to close every shell. The learned potentials NEP89 and PET-MAD melted the film and cooled it over about 110 ps, with restraints that kept the faces' chosen bonds, the layers and a small dipole, and hindered its crystallising. It was chosen from several such quenches for a clean gap and a weak field in the channel, in r²SCAN. r²SCAN made and undid 24 defects in it, to let it settle, and relaxed its atoms and its period. A real interface has many local structures, and this is only one model. The disorder of so small a cell leaves a built-in field of about 0.9 V/nm in the film, in HSE06, which shifts its levels with depth. The Al₂O₃ has partly ordered, following the crystal, with its O in five planes, so it is no true glass, though its band edges are taken as the glass's.", "method": "Plane-wave PAW DFT in our DFT code, with waves that fade out about a cutoff of 510 eV and end at 561, the one k-point (¼, ¼, ¼) and 0.01 eV of Gaussian smearing. The meta-GGA r²SCAN and the screened hybrid HSE06 each relaxed all the atoms, at a fixed lattice. The learned potential PET-MAD, which knows no charge, relaxed 82 starts of the bare defect and 46 with the passivant, and proposed their forms. Rough neutral single points, and then the relaxed states' orbitals, suggested which charges could be stable with the Fermi level between about -0.4 and 4.8 eV on HSE06's scale below. No charge past ±4 was tried, nor past ±2 in a cell that differs from the clean one only by an O atom or an added H. r²SCAN relaxed the likeliest forms, and any that were built by rule, with the charge +4, +3, +2, +1, 0, −1, −2 or −3 when bare and +4, +3, +2, +1, 0, −1 or −2 with the passivant. In each charge that the bare defect or the passivated one held, it also relaxed any new form among the lowest two that another learned potential found from those forms and 32 or more distortions. For the bare and the passivated defect that search had two rounds, whose starts and forms are counted together, repeats included. The second had more and other distortions, and handed up to twice as many forms to r²SCAN. In the end, in the model of the images, one Gaussian and its dipole were replaced, unless that gave a lower energy, by three Gaussian charges of either sign, at the defect's centre and 4 Å above and below it, which add up to its own and are fitted to the far atoms' potential. The forms were then ranked again. HSE06 relaxed the lowest of them, and further starts. Each charge's lowest state was then solved again with a free spin and a search for lower electronic states. A charge counts only if it stays at the defect, and its periodic images are removed by this study's own solution of Komsa and Pasquarello's model for layered dielectrics. The single points are only of the charges that HSE06 holds. So small a cell can't show a shallow level. A layer's band edges are calculated apart, in the same functional on a k-mesh, and lined up by the potential at its inner atoms. They are the bulk material's, and lack a thin layer's confinement, though a monolayer's are those of the lone sheet. A crystal's have r²SCAN's shift from spin–orbit coupling, which nothing else has, and a glass's lie in the tails of its bands. No energy has vibrations or temperature.", "known_errors": "Against 10 measured activation energies of H₂'s reaction with dangling bonds and of the H's loss, with zero-point terms, HSE06 was 0.35 eV off on average (16% of their size). That missed our marks, but beat predicting no change between like cases. The others' mean misses were: HISS 0.36 eV (17%), r²SCAN 0.39 eV (18%). At the Si and Ge of a channel, its barriers counted from H₂ in the gas were on average 0.33 eV too low (21%), and its energies to free an H atom 0.48 eV too high (18%). Some of the measured barriers count from H₂ dissolved in the oxide, which could move that first error by 0.1 eV (6%) either way. Those are all in Si, SiGe, SiC or SiO₂, and no other material's, passivant's or step's energy was checked. r²SCAN's anharmonic X–H stretches were on average 2.6% from 12 measured ones, some of them on free surfaces. That failed our check, as it did no better between like cases than predicting no change. Against 10 measured levels of dangling bonds at Si and SiC under SiO₂, HSE06 was 0.58 eV off on average (28% of the gap). That failed our check, as it did no better between like cases than predicting no change. On Si its +1/0 levels were on average 0.31 eV too low (28%), and its 0/−1 levels 0.13 eV too high (12%). On SiC those of a C adatom over a second-layer C, which may not be the measured centre, were 2.01 eV too high (62%). On the hollow site, which was tried afterwards, its +1/0 level was 0.43 eV too low (13%), and its 0/−1 level 0.92 eV too high (28%). Against 46 measured levels of main-group defects in bulk crystals, placed in the middle of such stacks' channels, HSE06 gave a value for 43, and was 0.13 eV off on average (7% of the gap). That missed our marks, but beat predicting no change between like cases. Against 24 measured levels of transition metals placed likewise, HSE06 was 0.18 eV off on average (13% of the gap). That passed our check. Against 9 measured levels in insulators, which are less surely assigned, HSE06 gave a value for 7, and was 0.54 eV off on average (8% of the insulator's calculated gap), mostly too low. That missed our marks, but beat predicting no change between like cases. Against 36 measured valence offsets at insulators, HSE06 was 0.73 eV off on average (36% of their size), mostly too low. That missed our marks, but beat predicting no change between like cases. HSE06's isotropic hyperfine couplings were a median of 22% from 9 measured ones. That missed our marks, but beat predicting no change between like cases. This stack's HSE06 barrier for holes from GaN into amorphous Al₂O₃, at its (0001) face, is 0.65 eV (60%) under the median of 5 laboratories' measurements, which span 1.4 eV. This stack's HSE06 barrier for holes from GaN into amorphous Al₂O₃, at its (000-1) face, is 0.56 eV (28%) under one laboratory's measurement. This stack's HSE06 barrier for electrons from GaN into amorphous Al₂O₃, at its (0001) face, is 0.40 eV (18%) under one laboratory's measurement. A 4×4 k-mesh moved r²SCAN's formation energies of seven defects by up to 0.03 eV (about 1%) in a stack on Si that is 12 Å wide, and a Si vacancy's by 0.18 eV (about 5%) in one of 11 Å. The search for forms had one round unless the method says two, and it can miss a lower one, above all in a glass. After one round, a harder search put some charge over 0.1 eV lower in r²SCAN in 18 of 70 random defects, by 0.55 eV on average (19% of those formation energies) and up to 1.3. After two, a third round did so in 8 of 50 others, by 0.47 eV on average (23% of those formation energies) and up to 1.0. A state with fewer than two unpaired electrons had our DFT code's light search for lower electronic states, and its standard one lowered none of 180 such states. In 139 defects, VASP's r²SCAN levels on the same structures differed by 0.02 eV on average (0.8% of the first layer's HSE06 gap). In 73 cases drawn at random, a wider search from another seed found a passivated form over 0.1 eV lower in r²SCAN for 21, by up to 3.44 eV (74% of its binding energy). In 69 cases, VASP's r²SCAN binding energy on the same structures differed by 0.03 eV on average (0.5%).", "notes": ["The lone interstitial: In HSE06's charge +1 it brings the new bonds N14–Ga59 and N74–H286. In HSE06's charge −1 it brings the new bonds Ga46–H286, Ga48–H286 and Ga58–H286.", "Bare: In HSE06's charge +4, +3, +2 and +1 a neighbouring N has moved into the vacant site and left its own, which makes another defect. So a level between such a charge and another joins two different defects.", "Bare: In HSE06 these atoms have left their sites in the clean stack, by up to 2.8 Å: in charge +4, O225; in charge +3, +2 and +1, O151 and O225. The energies and levels of such a charge include that rearrangement.", "Bare: In charge −3 the atoms ended in different forms in HSE06 and r²SCAN, so part of their difference is one of structure.", "Bare: In HSE06's charge −2 and −3 the stack has rebonded well beyond the defect, and an atom over 5 Å away has moved by over 1 Å. Its energy and levels include that rearrangement.", "Bare: HSE06's charge 0 has opposed spins, and is a broken-symmetry state.", "With the passivant: In HSE06 these atoms have left their sites in the clean stack, by up to 3.1 Å: in charge +4, +3 and +2, N125 and O225; in charge +1, N125, O151 and O225. The energies and levels of such a charge include that rearrangement.", "With the passivant: In charge −1 the atoms ended in different forms in HSE06 and r²SCAN, so part of their difference is one of structure.", "With the passivant: HSE06's charge 0 has opposed spins, and is a broken-symmetry state."], "conventions": "Edges, levels and orbitals count from each functional's own valence edge of GaN, where that layer comes nearest to the bare defect, though a lone interstitial inside that layer counts from the edge at its own place. A built-in field makes that edge vary with depth, which moves any energy that changes the charge. A binding energy is what it takes to remove the passivant, and a reaction energy is negative where passivation gives energy off. An energy at an edge or at mid-gap has the Fermi level there in GaN, and each defect in its lowest held charge. Atoms keep their numbers in the clean stack, added ones follow those, and z runs across the layers. Each near atom is at its periodic image nearest the defect, so a bond may cross the cell's edge. An IAO charge is an atom's charge in our DFT code's intrinsic atomic orbitals.", "band_edges_eV": {"HSE06": {"GaN": {"valence": 0.0, "conduction": 3.21}, "amorphous Al₂O₃": {"valence": -0.42, "conduction": 5.02}}, "HISS": {"GaN": {"valence": 0.0, "conduction": 4.06}, "amorphous Al₂O₃": {"valence": -0.66, "conduction": 5.85}}, "TASK": {"GaN": {"valence": 0.0, "conduction": 3.11}, "amorphous Al₂O₃": {"valence": -0.26, "conduction": 5.85}}, "r²SCAN": {"GaN": {"valence": 0.0, "conduction": 2.36}, "amorphous Al₂O₃": {"valence": -0.15, "conduction": 4.23}}, "G₀W₀ from HSE06, in the bulk crystal, on HSE06's scale, with no like correction to the defect's levels": {"known_error": "G₀W₀'s edges aren't shown to be better than the hybrids'. It has no vertex terms or vibrations, its gap of Si is 1.41 eV, or 26% over the 1.12 measured at room temperature, and a start from r²SCAN made seven crystals' gaps 6 to 15% narrower.", "GaN": {"valence": -0.8, "conduction": 3.11}}}, "binding_energy_eV": {"against a free H atom": {"with both in charge +4": {"HSE06": 4.53, "HISS": 4.56, "r²SCAN": 4.52}, "with both in charge +3": {"HSE06": 3.94, "HISS": 4.16, "r²SCAN": 3.92}, "with both in charge +2": {"HSE06": 4.26, "HISS": 4.56, "r²SCAN": 4.2}, "with both in charge +1": {"HSE06": 3.58, "HISS": 3.6, "r²SCAN": 3.59}, "with both in charge 0": {"HSE06": 4.9, "HISS": 4.91, "r²SCAN": 4.85}, "with both in charge −1": {"HSE06": 4.95, "HISS": 4.96, "r²SCAN": 4.85}, "with both in charge −2": {"HSE06": 4.95, "HISS": 4.96, "r²SCAN": 4.9}, "at the valence edge": {"HSE06": 4.53, "HISS": 4.56, "r²SCAN": 4.02}, "at mid-gap": {"HSE06": 4.82, "HISS": 4.96, "r²SCAN": 4.85}, "at the conduction edge": {"HSE06": 4.1, "HISS": 3.8, "r²SCAN": 4.37}}, "against interstitial H, as found at one place 5.1 Å into the GaN": {"at the valence edge, where HSE06 gives that the charge +1": {"HSE06": 1.47, "r²SCAN": 1.5}, "at mid-gap, where HSE06 gives that the charge +1": {"HSE06": 3.36, "r²SCAN": 3.51}, "at the conduction edge, where HSE06 gives that the charge −1": {"HSE06": 3.57, "r²SCAN": 3.99}}}, "reaction_energy_at_mid-gap_eV": {"exchanging atoms with H₂ molecules": {"HSE06": -2.55, "HISS": -2.7, "r²SCAN": -2.51}}, "effect on the gap of GaN": {"bare, it has a deep level in the gap, though the search didn't reach charge +5, which may be lower; with the passivant, it has a deep level in the gap": ["HSE06", "HISS", "TASK", "r²SCAN"]}, "lowest_held_charges_as_the_Fermi_level_rises_through_that_gap": {"bare": {"HSE06": ["+4", "+3", "+2", "−1", "−2", "−3"], "HISS": ["+4", "+3", "+2", "−1", "−2", "−3"], "TASK": ["+3", "+2", "−1", "−2", "−3"], "r²SCAN": ["+3", "+2", "−1", "−2", "−3"]}, "passivated": {"HSE06": ["+4", "+3", "+2", "−1", "−2"], "HISS": ["+4", "+3", "+2", "−1", "−2"], "TASK": ["+4", "+3", "+2", "−1", "−2"], "r²SCAN": ["+4", "+3", "+2", "−1", "−2"]}}, "charge_transition_levels_eV": {"bare": {"+4/+3": {"HSE06": 0.08, "HISS": 0.61, "TASK": -0.55, "r²SCAN": -0.5}, "+3/+2": {"HSE06": 1.47, "HISS": 1.82, "TASK": 1.03, "r²SCAN": 0.88}, "+2/+1, which are never the lowest together in HSE06": {"HSE06": 1.86, "HISS": 2.08, "TASK": 1.27, "r²SCAN": 1.37}, "+2/−1": {"HSE06": 1.65, "HISS": 1.95, "TASK": 1.12, "r²SCAN": 1.01}, "+1/0, which are never the lowest together in HSE06": {"HSE06": 1.92, "HISS": 2.08, "TASK": 1.49, "r²SCAN": 1.06}, "0/−1, which are never the lowest together in HSE06": {"HSE06": 1.16, "HISS": 1.68, "TASK": 0.58, "r²SCAN": 0.59}, "−1/−2": {"HSE06": 1.8, "HISS": 2.27, "TASK": 1.5, "r²SCAN": 1.35}, "−2/−3": {"HSE06": 2.36, "HISS": 2.89, "TASK": 1.76, "r²SCAN": 1.83}}, "passivated": {"+4/+3": {"HSE06": 0.67, "HISS": 1.0, "TASK": 0.28, "r²SCAN": 0.1}, "+3/+2": {"HSE06": 1.15, "HISS": 1.42, "TASK": 0.68, "r²SCAN": 0.61}, "+2/+1, which are never the lowest together in HSE06": {"HSE06": 2.54, "HISS": 3.04, "TASK": 2.18, "r²SCAN": 1.97}, "+2/−1": {"HSE06": 1.42, "HISS": 1.81, "TASK": 0.84, "r²SCAN": 0.79}, "+1/0, which are never the lowest together in HSE06": {"HSE06": 0.59, "HISS": 0.77, "TASK": -0.23, "r²SCAN": -0.19}, "0/−1, which are never the lowest together in HSE06": {"HSE06": 1.12, "HISS": 1.63, "TASK": 0.57, "r²SCAN": 0.59}, "−1/−2": {"HSE06": 1.79, "HISS": 2.27, "TASK": 1.25, "r²SCAN": 1.3}}}, "agreement_of_the_functionals": {"spread_of_the_binding_energy_at_mid-gap": "0.14 eV, or 3% of HSE06's binding energy", "all_give_the_reaction_with_the_elements_one_sign": true}, "bare_at_mid-gap_in_HSE06": [{"charge": "+2", "net_spin_moment_mu_B": 1, "atoms": [{"atom": "N124", "bonds_angstrom": {"Ga138": 1.853, "Ga142": 1.87, "Ga109": 1.888}, "bond_angles_degrees": [107.6, 110.0, 116.0], "iao_charge": -0.88, "iao_charge_in_the_clean_stack": -0.86}, {"atom": "O154", "bonds_angstrom": {"Al276": 1.675, "Al275": 1.718}, "bond_angles_degrees": [135.1], "iao_charge": -0.92, "iao_charge_in_the_clean_stack": -0.82}, {"atom": "N134", "bonds_angstrom": {"N125": 1.192, "Ga149": 2.079, "Ga119": 2.115}, "bond_angles_degrees": [114.1, 117.6, 118.6], "iao_charge": -0.28, "iao_charge_in_the_clean_stack": -0.86}, {"atom": "N125", "bonds_angstrom": {"N134": 1.192}, "iao_charge": 0.05, "iao_charge_in_the_clean_stack": -0.85}, {"atom": "Ga110", "bonds_angstrom": {"N91": 1.93, "N98": 1.933, "N94": 1.94, "O151": 1.98}, "bond_angles_degrees": [103.9, 105.6, 108.8, 109.4, 109.7, 119.1], "iao_charge": 0.94, "iao_charge_in_the_clean_stack": 0.86}, {"atom": "Ga136", "bonds_angstrom": {"O151": 1.889, "N121": 1.922, "N135": 1.938, "O225": 2.093}, "bond_angles_degrees": [99.0, 108.0, 108.1, 111.6, 113.1, 115.7], "iao_charge": 1.02, "iao_charge_in_the_clean_stack": 0.94}, {"atom": "Ga143", "bonds_angstrom": {"O151": 1.872, "N122": 1.917, "N129": 1.918, "O158": 1.967}, "bond_angles_degrees": [100.0, 106.0, 110.4, 111.9, 113.3, 114.1], "iao_charge": 1.02, "iao_charge_in_the_clean_stack": 0.94}, {"atom": "Ga150", "bonds_angstrom": {"O165": 1.817, "N135": 1.872, "N132": 1.894}, "bond_angles_degrees": [114.4, 118.2, 123.8], "iao_charge": 0.99, "iao_charge_in_the_clean_stack": 0.93}], "distances_across_the_defect_angstrom": {"N134–N125": 1.19, "N124–N125": 2.46, "O154–N125": 2.85, "N124–N134": 3.11, "O154–N134": 3.63, "N124–O154": 3.67}, "new_bonds_angstrom": {"Ga110–O151": 1.98, "N125–N134": 1.19, "Ga136–O225": 2.09, "Ga143–O151": 1.87, "O212–Al252": 2.01}, "broken_bonds_angstrom": {"Ga110–N125": 3.33, "N125–Ga136": 3.37, "N125–Ga143": 3.91, "N134–Ga150": 2.44, "O151–Al230": 3.78, "O151–Al275": 4.55, "Al203–O237": 2.42, "O212–Al231": 2.82, "O225–Al252": 3.83}, "largest_move_of_a_host_atom_angstrom": {"within 5 Å": 2.75, "beyond": 0.83}, "hirshfeld_spins": {"N125": 0.6, "N134": 0.15}, "hyperfine_couplings_MHz": [{"atom": "Ga149", "isotope": "Ga-69", "isotropic": 399.7, "principal_values": [372.4, 372.8, 454.0]}, {"atom": "Ga119", "isotope": "Ga-69", "isotropic": 284.4, "principal_values": [258.6, 259.5, 335.2]}, {"atom": "N125", "isotope": "N-14", "isotropic": 20.3, "principal_values": [-20.6, -14.6, 96.1]}, {"atom": "N134", "isotope": "N-14", "isotropic": -9.0, "principal_values": [-19.1, -13.2, 5.4]}], "localised_orbitals": [{"eV": -1.56, "spin": "down", "filling": 1.0, "share_on_the_near_atoms": 0.38, "largest_shares": {"O154": 0.34, "O197": 0.07}}, {"eV": -0.1, "spin": "down", "filling": 1.0, "share_on_the_near_atoms": 0.74, "largest_shares": {"N124": 0.55}}, {"eV": -0.1, "spin": "up", "filling": 1.0, "share_on_the_near_atoms": 0.74, "largest_shares": {"N124": 0.54}}, {"eV": 0.42, "spin": "up", "filling": 1.0, "share_on_the_near_atoms": 0.85, "largest_shares": {"N125": 0.42, "N134": 0.24}}, {"eV": 3.12, "spin": "up", "filling": 0.0, "share_on_the_near_atoms": 0.86, "largest_shares": {"N125": 0.42, "N134": 0.23, "Ga150": 0.07}}, {"eV": 3.43, "spin": "down", "filling": 0.0, "share_on_the_near_atoms": 0.47, "largest_shares": {"N125": 0.17, "N134": 0.08, "Ga136": 0.05, "Ga150": 0.03}}, {"eV": 3.48, "spin": "down", "filling": 0.0, "share_on_the_near_atoms": 0.77, "largest_shares": {"N125": 0.4, "N134": 0.16}}], "included_correction_for_periodic_images_eV": 0.4}], "passivated_in_HSE06": [{"charge": "+4", "net_spin_moment_mu_B": 0, "atoms": [{"atom": "H286", "bonds_angstrom": {"N124": 1.013}, "iao_charge": 0.3}, {"atom": "N124", "bonds_angstrom": {"H286": 1.013, "Ga138": 1.931, "Ga142": 1.943, "Ga109": 1.994}, "bond_angles_degrees": [101.4, 106.8, 109.4, 110.3, 111.4, 117.4], "iao_charge": -0.82, "iao_charge_in_the_clean_stack": -0.86}, {"atom": "O154", "bonds_angstrom": {"Al276": 1.7, "Al275": 1.747}, "bond_angles_degrees": [127.2], "iao_charge": -0.93, "iao_charge_in_the_clean_stack": -0.82}, {"atom": "N134", "bonds_angstrom": {"N125": 1.091}, "iao_charge": 0.1, "iao_charge_in_the_clean_stack": -0.86}, {"atom": "N125", "bonds_angstrom": {"N134": 1.091, "Ga149": 2.208}, "bond_angles_degrees": [145.4], "iao_charge": 0.14, "iao_charge_in_the_clean_stack": -0.85}, {"atom": "Ga110", "bonds_angstrom": {"N91": 1.914, "N98": 1.92, "N94": 1.945, "O151": 2.027}, "bond_angles_degrees": [105.6, 107.6, 107.8, 110.5, 110.8, 114.6], "iao_charge": 0.93, "iao_charge_in_the_clean_stack": 0.86}, {"atom": "Ga119", "bonds_angstrom": {"N105": 1.87, "N104": 1.872, "N94": 1.882}, "bond_angles_degrees": [119.3, 119.9, 120.5], "iao_charge": 0.88, "iao_charge_in_the_clean_stack": 0.86}, {"atom": "Ga136", "bonds_angstrom": {"O151": 1.918, "N121": 1.927, "N135": 1.944, "O225": 2.056}, "bond_angles_degrees": [101.2, 106.5, 107.4, 110.6, 113.4, 116.4], "iao_charge": 1.02, "iao_charge_in_the_clean_stack": 0.94}], "distances_across_the_defect_angstrom": {"N134–N125": 1.09, "O154–N125": 2.78, "N124–N125": 2.97, "N124–N134": 3.02, "O154–N134": 3.42, "N124–O154": 3.54}, "new_bonds_angstrom": {"Ga110–O151": 2.03, "N124–H286": 1.01, "N125–N134": 1.09, "N125–Ga149": 2.21, "Ga136–O225": 2.06, "Ga143–O151": 1.89, "O212–Al252": 2.04}, "broken_bonds_angstrom": {"Ga110–N125": 4.12, "Ga119–N134": 2.52, "N125–Ga136": 3.99, "N125–Ga143": 4.82, "N134–Ga149": 3.17, "N134–Ga150": 2.64, "O151–Al230": 3.76, "O151–Al275": 4.45, "Al203–O237": 2.39, "O212–Al231": 2.84, "O225–Al252": 3.86}, "largest_move_of_a_host_atom_angstrom": {"within 5 Å": 3.16, "beyond": 0.83}, "localised_orbitals": [{"eV": 1.8, "spin": "both", "filling": 0.0, "share_on_the_near_atoms": 0.81, "largest_shares": {"N125": 0.37, "N134": 0.36}}, {"eV": 2.17, "spin": "both", "filling": 0.0, "share_on_the_near_atoms": 0.87, "largest_shares": {"N125": 0.41, "N134": 0.37}}], "included_correction_for_periodic_images_eV": 1.71}, {"charge": "+3", "net_spin_moment_mu_B": 1, "atoms": [{"atom": "H286", "bonds_angstrom": {"N124": 1.016}, "iao_charge": 0.31}, {"atom": "N124", "bonds_angstrom": {"H286": 1.016, "Ga138": 1.93, "Ga142": 1.935, "Ga109": 1.983}, "bond_angles_degrees": [105.3, 106.6, 107.8, 108.8, 109.9, 118.2], "iao_charge": -0.82, "iao_charge_in_the_clean_stack": -0.86}, {"atom": "O154", "bonds_angstrom": {"Al276": 1.691, "Al275": 1.739}, "bond_angles_degrees": [129.3], "iao_charge": -0.93, "iao_charge_in_the_clean_stack": -0.82}, {"atom": "N134", "bonds_angstrom": {"N125": 1.162, "Ga149": 2.057}, "bond_angles_degrees": [120.8], "iao_charge": -0.04, "iao_charge_in_the_clean_stack": -0.86}, {"atom": "N125", "bonds_angstrom": {"N134": 1.162, "Ga150": 2.071, "Ga119": 2.12}, "bond_angles_degrees": [115.6, 117.9, 122.7], "iao_charge": -0.13, "iao_charge_in_the_clean_stack": -0.85}, {"atom": "Ga110", "bonds_angstrom": {"N91": 1.92, "N98": 1.924, "N94": 1.938, "O151": 2.014}, "bond_angles_degrees": [106.2, 107.6, 108.1, 110.3, 110.4, 114.3], "iao_charge": 0.93, "iao_charge_in_the_clean_stack": 0.86}, {"atom": "Ga119", "bonds_angstrom": {"N105": 1.888, "N94": 1.889, "N104": 1.9, "N125": 2.12}, "bond_angles_degrees": [94.1, 98.8, 105.6, 116.5, 117.0, 118.5], "iao_charge": 0.88, "iao_charge_in_the_clean_stack": 0.86}, {"atom": "Ga136", "bonds_angstrom": {"O151": 1.916, "N121": 1.925, "N135": 1.935, "O225": 2.075}, "bond_angles_degrees": [101.5, 106.4, 108.3, 110.4, 112.6, 116.4], "iao_charge": 1.02, "iao_charge_in_the_clean_stack": 0.94}], "distances_across_the_defect_angstrom": {"N134–N125": 1.16, "N124–N134": 2.8, "O154–N134": 2.96, "N124–N125": 3.46, "N124–O154": 3.56, "O154–N125": 3.72}, "new_bonds_angstrom": {"Ga110–O151": 2.01, "Ga119–N125": 2.12, "N124–H286": 1.02, "N125–N134": 1.16, "N125–Ga150": 2.07, "Ga136–O225": 2.08, "Ga143–O151": 1.9, "O212–Al252": 2.03}, "broken_bonds_angstrom": {"Ga110–N125": 3.49, "Ga119–N134": 2.82, "N125–Ga136": 3.58, "N125–Ga143": 4.84, "N134–Ga150": 2.81, "O151–Al230": 3.76, "O151–Al275": 4.42, "Al203–O237": 2.39, "O212–Al231": 2.83, "O225–Al252": 3.85}, "largest_move_of_a_host_atom_angstrom": {"within 5 Å": 2.95, "beyond": 0.83}, "hirshfeld_spins": {"N134": 0.46, "N125": 0.28}, "hyperfine_couplings_MHz": [{"atom": "Ga150", "isotope": "Ga-69", "isotropic": 167.9, "principal_values": [140.8, 141.5, 221.4]}, {"atom": "Ga149", "isotope": "Ga-69", "isotropic": 155.5, "principal_values": [143.8, 145.1, 177.5]}, {"atom": "Ga119", "isotope": "Ga-69", "isotropic": 73.2, "principal_values": [58.3, 59.4, 102.0]}, {"atom": "N134", "isotope": "N-14", "isotropic": 22.6, "principal_values": [-7.3, -5.9, 81.1]}], "localised_orbitals": [{"eV": -0.44, "spin": "up", "filling": 1.0, "share_on_the_near_atoms": 0.79, "largest_shares": {"N134": 0.36, "N125": 0.31}}, {"eV": 1.97, "spin": "up", "filling": 0.0, "share_on_the_near_atoms": 0.79, "largest_shares": {"N134": 0.37, "N125": 0.36}}, {"eV": 2.24, "spin": "down", "filling": 0.0, "share_on_the_near_atoms": 0.78, "largest_shares": {"N125": 0.38, "N134": 0.32, "Ga149": 0.08}}, {"eV": 2.39, "spin": "down", "filling": 0.0, "share_on_the_near_atoms": 0.79, "largest_shares": {"N134": 0.45, "N125": 0.22}}], "included_correction_for_periodic_images_eV": 0.95}, {"charge": "+2", "net_spin_moment_mu_B": 2, "atoms": [{"atom": "H286", "bonds_angstrom": {"N124": 1.021}, "iao_charge": 0.32}, {"atom": "N124", "bonds_angstrom": {"H286": 1.021, "Ga138": 1.926, "Ga142": 1.931, "Ga109": 1.974}, "bond_angles_degrees": [104.6, 106.4, 108.4, 108.7, 110.5, 117.8], "iao_charge": -0.82, "iao_charge_in_the_clean_stack": -0.86}, {"atom": "O154", "bonds_angstrom": {"Al276": 1.688, "Al275": 1.714}, "bond_angles_degrees": [131.8], "iao_charge": -0.92, "iao_charge_in_the_clean_stack": -0.82}, {"atom": "N134", "bonds_angstrom": {"N125": 1.26, "Ga149": 1.928}, "bond_angles_degrees": [112.8], "iao_charge": -0.24, "iao_charge_in_the_clean_stack": -0.86}, {"atom": "N125", "bonds_angstrom": {"N134": 1.26, "Ga119": 1.939, "Ga150": 1.939}, "bond_angles_degrees": [111.6, 123.0, 123.3], "iao_charge": -0.38, "iao_charge_in_the_clean_stack": -0.85}, {"atom": "Ga110", "bonds_angstrom": {"N91": 1.925, "N98": 1.934, "N94": 1.936, "O151": 2.007}, "bond_angles_degrees": [106.0, 107.1, 108.2, 109.4, 110.2, 115.7], "iao_charge": 0.93, "iao_charge_in_the_clean_stack": 0.86}, {"atom": "Ga119", "bonds_angstrom": {"N105": 1.919, "N104": 1.924, "N94": 1.924, "N125": 1.939}, "bond_angles_degrees": [98.2, 103.5, 111.8, 113.4, 113.8, 114.5], "iao_charge": 0.87, "iao_charge_in_the_clean_stack": 0.86}, {"atom": "Ga136", "bonds_angstrom": {"O151": 1.91, "N121": 1.923, "N135": 1.932, "O225": 2.103}, "bond_angles_degrees": [101.2, 106.3, 110.0, 110.0, 111.8, 116.5], "iao_charge": 1.02, "iao_charge_in_the_clean_stack": 0.94}], "distances_across_the_defect_angstrom": {"N134–N125": 1.26, "N124–N134": 2.81, "O154–N134": 2.98, "N124–N125": 3.47, "N124–O154": 3.72, "O154–N125": 3.91}, "new_bonds_angstrom": {"Ga110–O151": 2.01, "Ga119–N125": 1.94, "N124–H286": 1.02, "N125–N134": 1.26, "N125–Ga150": 1.94, "Ga136–O225": 2.1, "Ga143–O151": 1.89, "O212–Al252": 2.0}, "broken_bonds_angstrom": {"Ga110–N125": 3.49, "Ga119–N134": 2.83, "N125–Ga136": 3.61, "N125–Ga143": 4.89, "N134–Ga150": 2.67, "O151–Al230": 3.8, "O151–Al275": 4.43, "O197–Al275": 2.53, "Al203–O237": 2.41, "O212–Al231": 2.81, "O225–Al252": 3.82}, "largest_move_of_a_host_atom_angstrom": {"within 5 Å": 2.98, "beyond": 0.82}, "hirshfeld_spins": {"N134": 0.93, "N125": 0.58}, "hyperfine_couplings_MHz": [{"atom": "Ga149", "isotope": "Ga-69", "isotropic": 225.0, "principal_values": [208.5, 211.5, 254.9]}, {"atom": "Ga150", "isotope": "Ga-69", "isotropic": 150.8, "principal_values": [136.7, 138.5, 177.2]}, {"atom": "Ga119", "isotope": "Ga-69", "isotropic": 127.3, "principal_values": [114.0, 117.1, 150.7]}, {"atom": "N134", "isotope": "N-14", "isotropic": 30.0, "principal_values": [0.9, 32.2, 57.0]}], "localised_orbitals": [{"eV": 0.06, "spin": "up", "filling": 1.0, "share_on_the_near_atoms": 0.85, "largest_shares": {"N134": 0.41, "N125": 0.26}}, {"eV": 0.45, "spin": "up", "filling": 1.0, "share_on_the_near_atoms": 0.85, "largest_shares": {"N125": 0.39, "N134": 0.33}}, {"eV": 3.33, "spin": "down", "filling": 0.0, "share_on_the_near_atoms": 0.83, "largest_shares": {"N134": 0.33, "N125": 0.25, "Ga149": 0.06}}, {"eV": 3.64, "spin": "down", "filling": 0.0, "share_on_the_near_atoms": 0.76, "largest_shares": {"N134": 0.39, "N125": 0.21}}], "included_correction_for_periodic_images_eV": 0.38}, {"charge": "+1", "net_spin_moment_mu_B": 1, "atoms": [{"atom": "H286", "bonds_angstrom": {"N125": 1.045}, "iao_charge": 0.29}, {"atom": "N124", "bonds_angstrom": {"Ga138": 1.855, "Ga142": 1.866, "Ga109": 1.887}, "bond_angles_degrees": [108.2, 110.4, 116.0], "iao_charge": -0.93, "iao_charge_in_the_clean_stack": -0.86}, {"atom": "O154", "bonds_angstrom": {"Al276": 1.695, "Al275": 1.714}, "bond_angles_degrees": [134.9], "iao_charge": -0.91, "iao_charge_in_the_clean_stack": -0.82}, {"atom": "N134", "bonds_angstrom": {"N125": 1.396, "Ga150": 1.947, "Ga149": 1.995, "Ga119": 2.004}, "bond_angles_degrees": [90.8, 109.8, 112.0, 112.4, 113.3, 116.7], "iao_charge": -0.54, "iao_charge_in_the_clean_stack": -0.86}, {"atom": "N125", "bonds_angstrom": {"H286": 1.045, "N134": 1.396}, "bond_angles_degrees": [109.0], "iao_charge": -0.31, "iao_charge_in_the_clean_stack": -0.85}, {"atom": "Ga110", "bonds_angstrom": {"N91": 1.93, "N98": 1.933, "N94": 1.934, "O151": 1.952}, "bond_angles_degrees": [103.5, 104.4, 109.9, 110.4, 110.4, 117.8], "iao_charge": 0.93, "iao_charge_in_the_clean_stack": 0.86}, {"atom": "Ga136", "bonds_angstrom": {"O151": 1.894, "N135": 1.936, "N121": 1.949, "O225": 2.199}, "bond_angles_degrees": [97.2, 107.3, 108.6, 111.4, 111.8, 118.3], "iao_charge": 1.02, "iao_charge_in_the_clean_stack": 0.94}, {"atom": "Ga143", "bonds_angstrom": {"O151": 1.866, "N129": 1.904, "N122": 1.919, "O158": 1.92}, "bond_angles_degrees": [99.4, 105.9, 111.7, 112.3, 113.3, 113.5], "iao_charge": 1.02, "iao_charge_in_the_clean_stack": 0.94}], "distances_across_the_defect_angstrom": {"N134–N125": 1.4, "N124–N125": 2.79, "O154–N125": 2.82, "N124–N134": 3.38, "O154–N134": 3.82, "N124–O154": 3.83}, "new_bonds_angstrom": {"Ga110–O151": 1.95, "N125–N134": 1.4, "N125–H286": 1.04, "Ga136–O225": 2.2, "Ga143–O151": 1.87, "O155–Al213": 2.05}, "broken_bonds_angstrom": {"Ga110–N125": 3.44, "N125–Ga136": 3.0, "N125–Ga143": 3.83, "O151–Al230": 3.89, "O151–Al275": 4.57, "O197–Al275": 2.91, "Al203–O237": 2.45, "O225–Al252": 3.85}, "largest_move_of_a_host_atom_angstrom": {"within 5 Å": 2.82, "beyond": 0.76}, "hirshfeld_spins": {"N125": 0.68, "N134": 0.11}, "hyperfine_couplings_MHz": [{"atom": "Ga149", "isotope": "Ga-69", "isotropic": 272.9, "principal_values": [256.7, 256.9, 305.2]}, {"atom": "Ga119", "isotope": "Ga-69", "isotropic": 178.3, "principal_values": [165.6, 166.3, 202.9]}, {"atom": "N125", "isotope": "N-14", "isotropic": 36.6, "principal_values": [-5.0, -3.9, 118.7]}, {"atom": "H286", "isotope": "H-1", "isotropic": -51.5, "principal_values": [-96.6, -58.6, 0.7]}], "localised_orbitals": [{"eV": 0.16, "spin": "up", "filling": 1.0, "share_on_the_near_atoms": 0.86, "largest_shares": {"N125": 0.41, "N134": 0.21}}, {"eV": 0.39, "spin": "up", "filling": 1.0, "share_on_the_near_atoms": 0.82, "largest_shares": {"N124": 0.38, "N125": 0.17, "N134": 0.09, "H286": 0.07}}, {"eV": 0.54, "spin": "down", "filling": 1.0, "share_on_the_near_atoms": 0.85, "largest_shares": {"N124": 0.33, "N125": 0.21, "N134": 0.1, "H286": 0.07}}, {"eV": 3.69, "spin": "down", "filling": 0.0, "share_on_the_near_atoms": 0.5, "largest_shares": {"N125": 0.2, "Ga136": 0.07, "N134": 0.04, "O151": 0.04}}, {"eV": 3.83, "spin": "down", "filling": 0.0, "share_on_the_near_atoms": 0.56, "largest_shares": {"N125": 0.32, "N134": 0.06}}], "included_correction_for_periodic_images_eV": 0.06}, {"charge": "0", "net_spin_moment_mu_B": 0, "atoms": [{"atom": "H286", "bonds_angstrom": {"N124": 1.021}, "iao_charge": 0.31}, {"atom": "N124", "bonds_angstrom": {"H286": 1.021, "Ga138": 1.939, "Ga142": 1.958, "Ga109": 1.982}, "bond_angles_degrees": [106.6, 106.6, 107.4, 108.6, 110.7, 116.8], "iao_charge": -0.82, "iao_charge_in_the_clean_stack": -0.86}, {"atom": "O154", "bonds_angstrom": {"Al276": 1.685, "Al275": 1.783}, "bond_angles_degrees": [142.3], "iao_charge": -0.93, "iao_charge_in_the_clean_stack": -0.82}, {"atom": "N134", "bonds_angstrom": {"Ga119": 1.939, "Ga150": 1.94, "Ga149": 1.951}, "bond_angles_degrees": [112.3, 114.8, 122.0], "iao_charge": -0.59, "iao_charge_in_the_clean_stack": -0.86}, {"atom": "N125", "bonds_angstrom": {"Ga143": 1.925, "Ga110": 1.933, "Ga136": 1.934}, "bond_angles_degrees": [112.3, 118.5, 118.9], "iao_charge": -0.59, "iao_charge_in_the_clean_stack": -0.85}], "distances_across_the_defect_angstrom": {"N124–O154": 3.44, "N124–N125": 3.45, "N124–N134": 3.49, "O154–N134": 3.59, "N134–N125": 3.7, "O154–N125": 4.03}, "new_bonds_angstrom": {"N124–H286": 1.02}, "largest_move_of_a_host_atom_angstrom": {"within 5 Å": 0.38, "beyond": 0.13}, "hirshfeld_spins": {"N134": -0.77, "N125": 0.76}, "localised_orbitals": [{"eV": -0.67, "spin": "down", "filling": 1.0, "share_on_the_near_atoms": 0.46, "largest_shares": {"O154": 0.4, "O197": 0.1}}, {"eV": 1.9, "spin": "down", "filling": 0.0, "share_on_the_near_atoms": 0.81, "largest_shares": {"N125": 0.69}}, {"eV": 1.95, "spin": "up", "filling": 0.0, "share_on_the_near_atoms": 0.83, "largest_shares": {"N134": 0.69}}], "included_correction_for_periodic_images_eV": -0.01}, {"charge": "−1", "net_spin_moment_mu_B": 1, "atoms": [{"atom": "H286", "bonds_angstrom": {"N125": 1.026}, "iao_charge": 0.32}, {"atom": "N124", "bonds_angstrom": {"Ga138": 1.861, "Ga142": 1.877, "Ga109": 1.884}, "bond_angles_degrees": [107.2, 109.5, 115.8], "iao_charge": -0.92, "iao_charge_in_the_clean_stack": -0.86}, {"atom": "O154", "bonds_angstrom": {"Al276": 1.675, "Al275": 1.758}, "bond_angles_degrees": [150.0], "iao_charge": -0.93, "iao_charge_in_the_clean_stack": -0.82}, {"atom": "N134", "bonds_angstrom": {"Ga119": 1.933, "Ga150": 1.934, "Ga149": 1.945}, "bond_angles_degrees": [112.7, 115.7, 121.4], "iao_charge": -0.58, "iao_charge_in_the_clean_stack": -0.86}, {"atom": "N125", "bonds_angstrom": {"H286": 1.026, "Ga143": 1.939, "Ga110": 1.941, "Ga136": 1.943}, "bond_angles_degrees": [104.1, 106.9, 108.3, 109.4, 113.5, 114.1], "iao_charge": -0.83, "iao_charge_in_the_clean_stack": -0.85}, {"atom": "O267", "bonds_angstrom": {"Al189": 1.856, "Al262": 1.869, "Al211": 1.932}, "bond_angles_degrees": [85.8, 98.1, 143.7], "iao_charge": -0.88, "iao_charge_in_the_clean_stack": -0.86}, {"atom": "Al275", "bonds_angstrom": {"O154": 1.758, "O151": 1.871, "O165": 1.907, "O176": 1.94, "O197": 2.174}, "iao_charge": 1.31, "iao_charge_in_the_clean_stack": 1.28}], "distances_across_the_defect_angstrom": {"N124–N125": 3.25, "N124–N134": 3.48, "N134–N125": 3.53, "N124–O154": 3.57, "O154–N134": 3.69, "O154–N125": 3.92}, "new_bonds_angstrom": {"N125–H286": 1.03}, "broken_bonds_angstrom": {"O267–Al275": 2.42}, "largest_move_of_a_host_atom_angstrom": {"within 5 Å": 0.45, "beyond": 0.2}, "hirshfeld_spins": {"N134": 0.76}, "hyperfine_couplings_MHz": [{"atom": "N134", "isotope": "N-14", "isotropic": 34.4, "principal_values": [-4.9, -4.7, 112.9]}, {"atom": "Ga150", "isotope": "Ga-69", "isotropic": -106.9, "principal_values": [-109.1, -106.7, -104.8]}, {"atom": "Ga119", "isotope": "Ga-69", "isotropic": -102.4, "principal_values": [-108.1, -104.3, -94.7]}, {"atom": "N131", "isotope": "N-14", "isotropic": 5.8, "principal_values": [3.6, 3.6, 10.2]}], "localised_orbitals": [{"eV": -0.32, "spin": "up", "filling": 1.0, "share_on_the_near_atoms": 0.57, "largest_shares": {"O154": 0.51, "O197": 0.12}}, {"eV": -0.32, "spin": "down", "filling": 1.0, "share_on_the_near_atoms": 0.58, "largest_shares": {"O154": 0.52, "O197": 0.11}}, {"eV": 0.56, "spin": "up", "filling": 1.0, "share_on_the_near_atoms": 0.7, "largest_shares": {"N124": 0.54}}, {"eV": 0.6, "spin": "down", "filling": 1.0, "share_on_the_near_atoms": 0.72, "largest_shares": {"N124": 0.54}}, {"eV": 2.43, "spin": "down", "filling": 0.0, "share_on_the_near_atoms": 0.83, "largest_shares": {"N134": 0.68}}], "included_correction_for_periodic_images_eV": 0.13, "near_atoms_angstrom": {"H286": [0.02, 1.25, -0.28], "N124": [1.05, -0.91, -0.59], "N125": [0.15, 2.22, -0.6], "N134": [-2.37, -0.25, -0.67], "O154": [-0.51, -0.07, 2.51], "Ga138": [0.53, -2.62, -0.06], "Ga142": [2.74, -0.35, 0.0], "Ga109": [0.99, -0.87, -2.47], "N94": [-0.35, 0.39, -3.17], "Ga149": [-2.63, -1.96, 0.22], "Ga143": [1.88, 2.72, 0.12], "Al276": [0.12, -1.56, 2.93], "Ga119": [-2.1, -0.14, -2.58], "Ga110": [0.11, 2.17, -2.54], "O153": [0.36, -2.88, 1.77], "Al275": [-1.51, 1.32, 2.9], "N129": [3.16, 1.46, -0.61], "O151": [-0.89, 2.83, 1.98], "Ga136": [-1.2, 3.36, 0.2], "Ga150": [-3.42, 1.22, 0.02], "O165": [-3.06, 1.03, 1.82], "O197": [0.09, 1.92, 4.24], "Al211": [-3.97, -0.26, 2.59], "O267": [-2.73, -0.41, 4.07], "Al189": [-2.89, -2.25, 3.84], "O176": [-2.69, 2.27, 4.11], "Al262": [-2.6, -0.38, 5.94]}}, {"charge": "−2", "net_spin_moment_mu_B": 0, "atoms": [{"atom": "H286", "bonds_angstrom": {"N125": 1.028}, "iao_charge": 0.33}, {"atom": "N124", "bonds_angstrom": {"Ga138": 1.851, "Ga142": 1.86, "Ga109": 1.873}, "bond_angles_degrees": [107.5, 111.0, 117.6], "iao_charge": -0.93, "iao_charge_in_the_clean_stack": -0.86}, {"atom": "O154", "bonds_angstrom": {"Al276": 1.673, "Al275": 1.746}, "bond_angles_degrees": [155.0], "iao_charge": -0.92, "iao_charge_in_the_clean_stack": -0.82}, {"atom": "N134", "bonds_angstrom": {"Ga150": 1.853, "Ga119": 1.854, "Ga149": 1.866}, "bond_angles_degrees": [110.1, 112.8, 116.8], "iao_charge": -0.93, "iao_charge_in_the_clean_stack": -0.86}, {"atom": "N125", "bonds_angstrom": {"H286": 1.028, "Ga143": 1.932, "Ga136": 1.939, "Ga110": 1.94}, "bond_angles_degrees": [105.4, 107.0, 107.5, 108.9, 113.6, 114.0], "iao_charge": -0.83, "iao_charge_in_the_clean_stack": -0.85}, {"atom": "O197", "bonds_angstrom": {"Al178": 1.689, "Al230": 1.743}, "bond_angles_degrees": [153.4], "iao_charge": -0.92, "iao_charge_in_the_clean_stack": -0.89}, {"atom": "Al275", "bonds_angstrom": {"O154": 1.746, "O165": 1.848, "O151": 1.854, "O176": 1.928}, "bond_angles_degrees": [88.0, 96.8, 100.2, 109.0, 109.5, 144.8], "iao_charge": 1.33, "iao_charge_in_the_clean_stack": 1.28}, {"atom": "O267", "bonds_angstrom": {"Al189": 1.853, "Al262": 1.857, "Al211": 1.948}, "bond_angles_degrees": [85.0, 99.3, 145.1], "iao_charge": -0.88, "iao_charge_in_the_clean_stack": -0.86}], "distances_across_the_defect_angstrom": {"N124–N125": 3.28, "N134–N125": 3.39, "N124–N134": 3.41, "O154–N134": 3.68, "N124–O154": 3.7, "O154–N125": 3.96}, "new_bonds_angstrom": {"N125–H286": 1.03}, "broken_bonds_angstrom": {"O197–Al275": 2.43, "O267–Al275": 2.43}, "largest_move_of_a_host_atom_angstrom": {"within 5 Å": 0.55, "beyond": 0.26}, "localised_orbitals": [{"eV": -0.1, "spin": "both", "filling": 1.0, "share_on_the_near_atoms": 0.43, "largest_shares": {"O154": 0.35, "O197": 0.11}}, {"eV": 0.91, "spin": "both", "filling": 1.0, "share_on_the_near_atoms": 0.74, "largest_shares": {"N124": 0.34, "N134": 0.24}}, {"eV": 1.38, "spin": "both", "filling": 1.0, "share_on_the_near_atoms": 0.77, "largest_shares": {"N134": 0.4, "N124": 0.25}}], "included_correction_for_periodic_images_eV": 0.49}], "hydrogen's_vibrations_in_r²SCAN": {"charge": "−1", "stretches_with_only_that_bond's_atoms_moving_per_cm": [{"bond": "N125–H286", "length_angstrom": 1.028, "with_H": {"harmonic": 3323, "anharmonic_fundamental": 3150}, "with_D": {"harmonic": 2428, "anharmonic_fundamental": 2335}}], "harmonic_modes_of_its_H_with_all_other_atoms_held_per_cm": [948, 1034, 3216], "their_zero_point_energy_eV": {"H": 0.322, "D": 0.228}}, "higher_forms_with_the_passivant": {"charge +4": {"r²SCAN": [{"eV_higher": 0.09, "net_spin_moment_mu_B": 0, "new_bonds_angstrom": {"Ga110–O151": 2.0, "N124–H286": 1.01, "N125–N134": 1.1, "Ga136–O225": 2.05, "Ga143–O151": 1.89, "O212–Al252": 2.06}, "broken_bonds_angstrom": {"Ga110–N125": 3.52, "Ga119–N134": 2.44, "N125–Ga136": 3.17, "N125–Ga143": 3.98, "N134–Ga149": 2.45, "N134–Ga150": 2.75, "O151–Al230": 3.77, "O151–Al275": 4.49, "Al203–O237": 2.38, "O212–Al231": 2.77, "O225–Al252": 3.86}}, {"eV_higher": 0.79, "net_spin_moment_mu_B": 0, "new_bonds_angstrom": {"Ga110–O151": 2.03, "N125–N134": 1.12, "Ga136–O225": 2.1, "Ga143–O151": 1.89, "O154–H286": 0.97, "O212–Al252": 2.02, "O217–Al276": 2.01}, "broken_bonds_angstrom": {"Ga110–N125": 3.45, "N125–Ga136": 3.44, "N125–Ga143": 3.83, "N134–Ga149": 2.72, "N134–Ga150": 2.49, "O151–Al230": 3.75, "O151–Al275": 4.5, "Al203–O237": 2.32, "O212–Al231": 2.83, "O225–Al252": 3.87}}, {"eV_higher": 1.27, "net_spin_moment_mu_B": 0, "new_bonds_angstrom": {"Ga110–O151": 2.0, "N125–N134": 1.13, "Ga136–O225": 2.07, "Ga143–O151": 1.89, "O155–Al213": 2.23, "O165–H286": 0.98, "O170–Al275": 1.82, "O212–Al252": 2.04, "Al240–O269": 1.9}, "broken_bonds_angstrom": {"Ga110–N125": 3.51, "Ga119–N134": 2.4, "N125–Ga136": 3.42, "N125–Ga143": 3.8, "N134–Ga149": 2.63, "N134–Ga150": 2.42, "O151–Al230": 3.78, "O151–Al275": 5.03, "O165–Al275": 3.03, "O170–Al240": 3.01, "Al203–O237": 2.88, "O212–Al231": 2.66, "Al220–O269": 2.42, "O225–Al252": 3.8}}, {"eV_higher": 1.74, "net_spin_moment_mu_B": 0, "new_bonds_angstrom": {"N125–N134": 1.12, "Ga136–O225": 1.98, "Ga143–O151": 1.95, "O151–H286": 0.99, "O212–Al252": 2.04}, "broken_bonds_angstrom": {"Ga110–N125": 3.56, "Ga119–N134": 2.78, "N125–Ga136": 3.56, "N125–Ga143": 3.93, "N134–Ga150": 2.58, "O151–Al230": 3.58, "O151–Al275": 4.31, "O212–Al231": 2.82, "O225–Al252": 3.84}}]}, "charge +3": {"r²SCAN": [{"eV_higher": 0.16, "net_spin_moment_mu_B": 1, "new_bonds_angstrom": {"Ga110–O151": 2.01, "Ga119–N125": 2.02, "N124–H286": 1.02, "N125–N134": 1.17, "Ga136–O225": 2.07, "Ga143–O151": 1.89, "O212–Al252": 2.05}, "broken_bonds_angstrom": {"Ga110–N125": 3.23, "Ga119–N134": 2.96, "N125–Ga136": 3.53, "N125–Ga143": 4.61, "N134–Ga150": 2.67, "O151–Al230": 3.76, "O151–Al275": 4.44, "Al203–O237": 2.39, "O212–Al231": 2.76, "O225–Al252": 3.85}}, {"eV_higher": 0.26, "net_spin_moment_mu_B": 1, "new_bonds_angstrom": {"Ga110–O151": 1.99, "N124–H286": 1.02, "N125–N134": 1.18, "Ga136–O225": 2.07, "Ga143–O151": 1.87, "O212–Al252": 2.05}, "broken_bonds_angstrom": {"Ga110–N125": 3.34, "N125–Ga136": 3.13, "N125–Ga143": 4.09, "N134–Ga150": 2.63, "O151–Al230": 3.76, "O151–Al275": 4.5, "Al203–O237": 2.39, "O212–Al231": 2.76, "O225–Al252": 3.85}}, {"eV_higher": 1.06, "net_spin_moment_mu_B": 1, "new_bonds_angstrom": {"Ga110–O151": 2.0, "N125–N134": 1.23, "Ga136–O225": 2.12, "Ga143–O151": 1.88, "O154–H286": 1.0, "O212–Al252": 2.0, "O217–Al276": 2.04}, "broken_bonds_angstrom": {"Ga110–N125": 3.43, "N125–Ga136": 3.49, "N125–Ga143": 3.89, "O151–Al230": 3.75, "O151–Al275": 4.53, "Al203–O237": 2.29, "O212–Al231": 2.88, "O225–Al252": 3.86}}, {"eV_higher": 1.65, "net_spin_moment_mu_B": 1, "new_bonds_angstrom": {"Ga110–O151": 1.98, "N125–N134": 1.24, "Ga136–O225": 2.1, "Ga143–O151": 1.88, "O155–Al213": 2.19, "O165–H286": 0.97, "O170–Al275": 1.83, "O212–Al252": 2.04, "Al240–O269": 1.91}, "broken_bonds_angstrom": {"Ga110–N125": 3.49, "N125–Ga136": 3.46, "N125–Ga143": 3.91, "O151–Al230": 3.79, "O151–Al275": 5.06, "O165–Al275": 3.04, "O170–Al240": 2.99, "Al203–O237": 2.89, "O212–Al231": 2.63, "Al220–O269": 2.4, "O225–Al252": 3.79}}, {"eV_higher": 1.75, "net_spin_moment_mu_B": 1, "new_bonds_angstrom": {"N125–N134": 1.23, "Ga136–O225": 2.0, "Ga143–O151": 1.95, "O151–H286": 1.04, "O212–Al252": 2.03}, "broken_bonds_angstrom": {"Ga110–N125": 3.48, "N125–Ga136": 3.55, "N125–Ga143": 3.9, "N134–Ga150": 2.36, "O151–Al230": 3.65, "O151–Al275": 4.35, "Al203–O237": 2.37, "O212–Al231": 2.79, "O225–Al252": 3.84}}]}, "charge +2": {"r²SCAN": [{"eV_higher": 0.29, "net_spin_moment_mu_B": 2, "new_bonds_angstrom": {"Ga110–O151": 1.97, "N124–H286": 1.04, "N125–N134": 1.31, "Ga136–O225": 2.09, "Ga143–O151": 1.87, "O212–Al252": 2.04}, "broken_bonds_angstrom": {"Ga110–N125": 3.35, "N125–Ga136": 3.23, "N125–Ga143": 3.94, "O151–Al230": 3.78, "O151–Al275": 4.52, "Al203–O237": 2.42, "O212–Al231": 2.73, "O225–Al252": 3.83}}, {"eV_higher": 0.39, "net_spin_moment_mu_B": 0, "new_bonds_angstrom": {"Ga110–O151": 2.01, "Ga119–N125": 1.96, "N124–H286": 1.02, "N125–N134": 1.23, "N125–Ga150": 1.93, "Ga136–O225": 2.09, "Ga143–O151": 1.89, "O155–Al213": 2.23, "O212–Al252": 2.04}, "broken_bonds_angstrom": {"Ga110–N125": 3.44, "Ga119–N134": 2.5, "N125–Ga136": 3.54, "N125–Ga143": 4.86, "N134–Ga150": 2.84, "O151–Al230": 3.76, "O151–Al275": 4.4, "Al203–O237": 2.4, "O212–Al231": 2.75, "O225–Al252": 3.84}}, {"eV_higher": 1.37, "net_spin_moment_mu_B": 0, "new_bonds_angstrom": {"Ga110–O151": 1.98, "N124–H286": 1.09, "N125–N134": 1.26, "Ga136–O225": 2.13, "Ga143–O151": 1.88, "O155–Al213": 2.07}, "broken_bonds_angstrom": {"Ga110–N125": 3.45, "N125–Ga136": 3.15, "N125–Ga143": 3.82, "N134–Ga149": 2.41, "O151–Al230": 3.87, "O151–Al275": 4.47, "O197–Al275": 2.84, "O225–Al252": 3.86}}, {"eV_higher": 2.73, "net_spin_moment_mu_B": 0, "new_bonds_angstrom": {"N124–N125": 1.36, "N124–N134": 1.31, "O154–H286": 0.99, "O217–Al276": 2.1}, "broken_bonds_angstrom": {"Ga109–N124": 3.46, "N124–Ga138": 3.54, "N124–Ga142": 3.6, "N134–Ga149": 2.39}}, {"eV_higher": 3.75, "net_spin_moment_mu_B": 0, "new_bonds_angstrom": {"O154–H286": 0.97, "O217–Al276": 2.06}}, {"eV_higher": 4.94, "net_spin_moment_mu_B": 0, "new_bonds_angstrom": {"O165–H286": 1.0}, "broken_bonds_angstrom": {"O267–Al275": 2.46}}]}, "charge +1": {"HSE06": [{"eV_higher": 0.05, "net_spin_moment_mu_B": 1, "new_bonds_angstrom": {"Ga110–O151": 1.99, "Ga119–N125": 1.87, "N124–H286": 1.03, "N125–N134": 1.34, "N125–Ga150": 1.86, "Ga136–O225": 2.15, "Ga143–O151": 1.88, "O155–Al213": 2.25, "O212–Al252": 1.99}, "broken_bonds_angstrom": {"Ga110–N125": 3.38, "Ga119–N134": 2.65, "N125–Ga136": 3.49, "N125–Ga143": 4.81, "N134–Ga150": 2.78, "O151–Al230": 3.81, "O151–Al275": 4.45, "O197–Al275": 2.81, "Al203–O237": 2.47, "O212–Al231": 2.76, "O225–Al252": 3.79}}], "r²SCAN": [{"eV_higher": 0.08, "net_spin_moment_mu_B": 1, "new_bonds_angstrom": {"Ga110–O151": 1.99, "Ga119–N125": 1.87, "N124–H286": 1.04, "N125–N134": 1.35, "N125–Ga150": 1.86, "Ga136–O225": 2.14, "Ga143–O151": 1.88, "O155–Al213": 2.16, "O212–Al252": 2.0}, "broken_bonds_angstrom": {"Ga110–N125": 3.38, "Ga119–N134": 2.67, "N125–Ga136": 3.49, "N125–Ga143": 4.8, "N134–Ga150": 2.79, "O151–Al230": 3.8, "O151–Al275": 4.43, "O197–Al275": 2.8, "Al203–O237": 2.43, "O212–Al231": 2.72, "O225–Al252": 3.79}}, {"eV_higher": 0.2, "net_spin_moment_mu_B": 1, "new_bonds_angstrom": {"O154–H286": 0.97, "O217–Al276": 2.07}}, {"eV_higher": 0.41, "net_spin_moment_mu_B": 1, "new_bonds_angstrom": {"N124–H286": 1.02, "O217–Al276": 2.1}, "broken_bonds_angstrom": {"O267–Al275": 2.42}}, {"eV_higher": 1.34, "net_spin_moment_mu_B": 1, "new_bonds_angstrom": {"O165–H286": 1.0}, "broken_bonds_angstrom": {"O267–Al275": 2.43}}]}, "charge 0": {"HSE06": [{"eV_higher": 0.06, "net_spin_moment_mu_B": 2, "new_bonds_angstrom": {"N125–H286": 1.02}}], "r²SCAN": [{"eV_higher": 0.04, "net_spin_moment_mu_B": 2, "new_bonds_angstrom": {"N125–H286": 1.02}}, {"eV_higher": 0.52, "net_spin_moment_mu_B": 2, "new_bonds_angstrom": {"O154–H286": 0.98}}, {"eV_higher": 0.71, "net_spin_moment_mu_B": 0, "new_bonds_angstrom": {"N134–H286": 1.02}}, {"eV_higher": 0.89, "net_spin_moment_mu_B": 0, "new_bonds_angstrom": {"N124–H286": 1.03}}, {"eV_higher": 1.27, "net_spin_moment_mu_B": 0, "new_bonds_angstrom": {"O154–H286": 0.97}}, {"eV_higher": 1.99, "net_spin_moment_mu_B": 0, "new_bonds_angstrom": {"Ga110–O151": 1.94, "N125–N134": 1.54, "N125–Al275": 1.99, "N125–H286": 1.02, "Ga136–O225": 2.12, "Ga143–O151": 1.87, "O155–Al213": 2.02}, "broken_bonds_angstrom": {"Ga110–N125": 4.1, "N125–Ga136": 3.31, "N125–Ga143": 4.1, "O151–Al230": 3.89, "O151–Al275": 4.23, "O197–Al275": 3.44, "O225–Al252": 3.79}}, {"eV_higher": 2.41, "net_spin_moment_mu_B": 0, "new_bonds_angstrom": {"O165–H286": 0.99}, "broken_bonds_angstrom": {"O267–Al275": 2.5}}]}, "charge −1": {"r²SCAN": [{"eV_higher": 0.09, "net_spin_moment_mu_B": 1, "new_bonds_angstrom": {"N124–H286": 1.03}, "broken_bonds_angstrom": {"O267–Al275": 2.43}}, {"eV_higher": 0.14, "net_spin_moment_mu_B": 1, "new_bonds_angstrom": {"N124–H286": 1.03, "Al203–O246": 2.15, "O217–Al276": 2.02, "O246–Al262": 2.29}, "broken_bonds_angstrom": {"Al189–O233": 2.7, "Al189–O246": 3.27, "O267–Al275": 2.84}}, {"eV_higher": 0.89, "net_spin_moment_mu_B": 1, "new_bonds_angstrom": {"O154–H286": 0.98, "O155–Al213": 2.22}}, {"eV_higher": 1.02, "net_spin_moment_mu_B": 1, "new_bonds_angstrom": {"O154–H286": 0.98, "O155–Al213": 2.17, "Al203–O246": 2.19, "O217–Al276": 1.95, "O246–Al262": 2.27}, "broken_bonds_angstrom": {"Al182–O239": 2.61, "Al189–O233": 2.65, "Al189–O246": 3.18, "O267–Al275": 2.76}}, {"eV_higher": 2.04, "net_spin_moment_mu_B": 1, "new_bonds_angstrom": {"O165–H286": 1.0}, "broken_bonds_angstrom": {"O267–Al275": 2.5}}]}, "charge −2": {"r²SCAN": [{"eV_higher": 0.06, "net_spin_moment_mu_B": 0, "new_bonds_angstrom": {"N124–H286": 1.03}, "broken_bonds_angstrom": {"O197–Al275": 2.48, "O267–Al275": 2.45}}, {"eV_higher": 1.08, "net_spin_moment_mu_B": 0, "new_bonds_angstrom": {"O154–H286": 0.98, "O155–Al213": 2.12}}, {"eV_higher": 1.18, "net_spin_moment_mu_B": 0, "new_bonds_angstrom": {"O154–H286": 0.98, "O155–Al213": 2.12, "Al203–O246": 2.16, "O217–Al276": 1.96, "O246–Al262": 2.27}, "broken_bonds_angstrom": {"Al182–O239": 2.61, "Al189–O233": 2.69, "Al189–O246": 3.2, "O267–Al275": 2.8}}, {"eV_higher": 2.25, "net_spin_moment_mu_B": 0, "new_bonds_angstrom": {"O165–H286": 1.0}, "broken_bonds_angstrom": {"O267–Al275": 2.57}}]}}, "run_times": ["r²SCAN relaxation in our DFT code, 61 runs (284 to 286 atoms): 75 to 2,109 s each on 16 vCPUs (AMD EPYC, AMD EPYC 9755, AMD EPYC 9R45, Intel Xeon, Intel Xeon 6975P-C).", "search of the defect's forms with the learned potential PET-MAD, 6 runs (284 to 286 atoms): 186 to 578 s each on 16 vCPUs (AMD EPYC, Intel Xeon).", "r²SCAN single point with a search for lower states in our DFT code, 4 runs (285 to 286 atoms): 141 to 457 s each on 16 vCPUs (AMD EPYC, AMD EPYC 9755, Intel Xeon).", "r²SCAN rough single points on the proposed forms in our DFT code, 17 runs (284 to 286 atoms): 109 to 748 s each on 16 vCPUs (AMD EPYC, AMD EPYC 9755, Intel Xeon, Intel Xeon 6975P-C, Intel Xeon Platinum 8259CL).", "relaxations with a learned potential, and not DFT, 34 runs (284 to 286 atoms): 5 to 23 s each on one shared H100.", "r²SCAN relaxation in our DFT code, 102 runs (284 to 285 atoms): 12 to 36 s each on one H100.", "r²SCAN single point with a search for lower states in our DFT code, 22 runs (284 to 285 atoms): 13 to 31 s each on one H100.", "HSE06 relaxation in our DFT code, 4 runs (285 to 286 atoms): 310 to 690 s each on 16 vCPUs (AMD EPYC, Intel Xeon).", "HSE06 single point with a search for lower states in our DFT code, 4 runs (285 to 286 atoms): 611 to 1,440 s each on 32 vCPUs (AMD EPYC, Intel Xeon).", "HSE06 relaxation in our DFT code, 23 runs (284 to 285 atoms): 18 to 53 s each on one H100.", "HSE06 single point with a search for lower states in our DFT code, 15 runs (284 to 285 atoms): 38 to 109 s each on one H100.", "HISS single point with a search for lower states in our DFT code, 15 runs (284 to 285 atoms): 57 to 134 s each on one H100.", "HISS single point with a search for lower states in our DFT code (285 atoms): 607 s on 32 vCPUs (AMD EPYC).", "TASK single point with a search for lower states in our DFT code, 15 runs (284 to 285 atoms): 13 to 33 s each on one H100.", "TASK single point with a search for lower states in our DFT code (285 atoms): 132 s on 16 vCPUs (AMD EPYC).", "r²SCAN displacements of hydrogen in our DFT code (285 atoms): 3,333 s on 16 vCPUs (Intel Xeon Platinum 8259CL).", "HSE06 relaxation in our DFT code (286 atoms): 382 s on 32 vCPUs (AMD EPYC)."]}